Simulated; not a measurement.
{"formula": "Ir2NiSi", "space_group": "I4/mcm", "property": "phonon-limited electrical resistivity", "method": {"name": "An attempt at harmonic phonons and their coupling to each spin's electrons by linear response in PBEsol, without spin–orbit coupling", "program": "dft", "known_error": "It leaves out magnons and disorder of the spins, and in our tests it gave 0.24 to 0.79 times the measured resistivities of seven magnets that are ordered at 300 K, and Fe's current a polarisation of 21%, against 77% measured in a film (arXiv:2412.20531)."}, "notes": ["It's in PBEsol since we don't run r²SCAN's linear response on magnets."], "caution": "The crystal's structure or ground state is in some doubt; see the notes after the results.", "structure": {"cell": {"a": 5.223, "c": 7.585}, "sites": [["Ir", "8h", 0.1878, 0.6878, 0], ["Ni", "4a", 0, 0, 0.25], ["Si", "4b", 0, 0.5, 0.25]], "relaxed_in": "r²SCAN", "starting_structure": "a calculated one, made by putting other elements into a structure from the Materials Project or the Crystallography Open Database and relaxing it with the learned potential PET-OMat"}, "values": {"resistivity_300K_microohm_cm": null}, "ground_state": {"method": "r²SCAN", "program": "dft", "energy_above_hull_meV_per_atom": 2, "magnetic_order": "ferromagnetic"}, "notes_on_the_results": {"notes": ["No value is given. PBEsol loses its moments, so the response would be of another state than the ground state's. Either state may be the real one.", "The remaining notes are on the crystal's structure and ground state.", "DFT often gives a metal weak moments that the real one lacks, so this one's may not be real."]}, "run_times": {"this_property": ["PBEsol single point, 3 runs (8 atoms): from 9 s (5×5×5 k-mesh, spin-polarised) to 23 s (10×10×10 k-mesh, spin-polarised) on 4 vCPUs (Intel Xeon), summing to 48 s.", "PBEsol relaxation (8 atoms, 7×7×7 k-mesh, 6 steps): 16 s on 4 vCPUs (Intel Xeon).", "Together these used 4.3 vCPU-minutes."]}}